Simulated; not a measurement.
{"formula": "Na2ZnGeO4", "space_group": "Pc", "property": "relaxed structure and formation energy", "method": {"name": "r²SCAN", "program": "dft", "known_error": "On oxides and halides in our tests, it missed measured formation enthalpies by 0.07 eV per atom and volumes by 1% on average. Its competing phases and elements may have used any of our builds. Put on one zero, their energies agreed within 0.13 meV per atom in nine of ten, but about one magnetic run in fifty ended in another state."}, "notes": ["A learned potential took the relaxation's first steps, and DFT finished it. No distortion of lower symmetry was looked for, except any that an order of spins or orbitals brings, so the crystal may be unstable against one.", "The hull is built from a list of measured and predicted phases of these elements, in the same method. Most of those were relaxed by a learned potential and then loosely by DFT, which in a few left the potential's cell as it was.", "A label such as Na1 counts that element's sites, in the structure's order.", "The formation energy is relative to bcc Na, hcp Zn, diamond Ge and O₂ molecules.", "Our list of phases has no other structure of this formula, so none was compared.", "The gap in r²SCAN is typically 20 to 30% too narrow, by our tests."], "structure": {"cell": {"a": 5.314, "b": 5.573, "c": 8.9, "beta": 126.57}, "sites": [["Na", "2a", 0, 0.1793, 0], ["Na", "2a", 0.2526, 0.3197, 0.7552], ["Zn", "2a", 0.5157, 0.1864, 0.5054], ["Ge", "2a", 0.7675, 0.3157, 0.2527], ["O", "2a", 0.1222, 0.2939, 0.2784], ["O", "2a", 0.4788, 0.1544, 0.0501], ["O", "2a", 0.658, 0.3795, 0.7268], ["O", "2a", 0.8331, 0.206, 0.4584]], "relaxed_in": "r²SCAN", "before_relaxation": {"source": "a measured one from the Crystallography Open Database", "space_group": "Pc", "cell": {"a": 5.328, "b": 5.582, "c": 8.915, "beta": 126.64}, "sites": [["Na", "2a", 0, 0.1803, 0], ["Na", "2a", 0.2527, 0.3202, 0.7551], ["Zn", "2a", 0.5132, 0.1861, 0.5047], ["Ge", "2a", 0.7648, 0.3154, 0.2518], ["O", "2a", 0.1173, 0.2933, 0.2788], ["O", "2a", 0.481, 0.1535, 0.052], ["O", "2a", 0.6587, 0.3841, 0.7267], ["O", "2a", 0.8276, 0.2067, 0.4562]]}}, "values": {"formation_energy_eV_per_atom": -1.89, "energy_above_hull_meV_per_atom": 0, "cohesive_energy_eV_per_atom": 4.25, "band_gap_eV": 3.31, "gap_is_direct": false, "least_direct_gap_eV": 3.41, "density_g_per_cm3": 3.89, "volume_Å3_per_atom": 13.23, "magnetic_order": "none", "dimensions_of_bonding": 3, "is_polar": true, "nearest_neighbours_Å": {"Ge–O": 1.76, "Zn–O": 1.94, "Na–O": 2.25}, "neighbours": {"Na1": "4 O at 2.25 to 2.31 Å [NaO₄ tetrahedron, angles 104 to 124°; 1 more O at 3.06 Å]", "Na2": "5 O (4 at 2.31 to 2.34 and 1 at 3.03 Å) [2 more O at 3.52 to 3.62 Å]", "Zn": "4 O (1 at 1.94, 1 at 1.96 and 2 at 1.97 Å) [ZnO₄ tetrahedron, angles 107 to 114°]", "Ge": "4 O (2 at 1.76 and 2 at 1.77 Å) [GeO₄ tetrahedron]", "O1, O2 and O4": "1 Ge at 1.76 to 1.77 Å, 1 Zn at 1.94 to 1.97 Å (Ge–O–Zn 124 to 125°) and 2 Na at 2.25 to 2.33 Å", "O3": "1 Ge at 1.77 Å, 1 Zn at 1.96 Å (Ge–O–Zn 124°) and 3 Na (1 at 2.28, 1 at 2.34 and 1 at 3.03 Å)"}, "shortest_distances_of_other_pairs_Å": {"Na–Zn": 3.23, "Na–Ge": 3.24, "Na–Na": 3.26, "Zn–Ge": 3.28}, "lowest_mixture_of_other_formulas": [{"formula": "Na2GeO3", "space_group": "Cmc2_1", "share_of_atoms": 0.75, "formation_energy_eV_per_atom": -1.948, "structure_is_from": "the Materials Project"}, {"formula": "ZnO", "space_group": "P6_3mc", "share_of_atoms": 0.25, "formation_energy_eV_per_atom": -1.636, "structure_is_from": "the Materials Project"}], "energy_above_that_mixture_meV_per_atom": -20}, "measured": ["Measured at 150 K: a = 5.328 Å, b = 5.582 Å, c = 8.915 Å and β = 126.64° (Healey et al., Acta Crystallographica C, 1999; COD 2008958). The relaxed volume is 0.5% smaller. In the measured cell, the relaxed fractional coordinates put every atom within 0.03 Å of its measured place.", "Measured: volume 13.26 Å³/atom (diffraction)."], "notes_on_the_results": {"notes": ["Through its 4 O, Na1 shares an edge with 1 Na, and corners with 3 Na (Na–O–Na 91 to 94°), 4 Zn and 4 Ge. Through its 5 O, Na2 shares edges with 1 Na, 1 Zn and 1 Ge, and corners with 5 Na (Na–O–Na 91 to 163°), 3 Zn and 3 Ge. Through its 4 O, Zn shares an edge with 1 Na, and corners with 7 Na and 4 Ge. Through its 4 O, Ge shares an edge with 1 Na, and corners with 7 Na and 4 Zn.", "The relaxed crystal is itself among the listed phases, one from the Materials Project, and the Materials Project or the COD lists a sample in its space group.", "No moments survive from a start with parallel spins.", "The band gap is indirect, from a point near k = (0.21, 0.5, −0.05) to Γ. The least direct gap lies at Γ. Here k is in the reciprocal axes of the conventional cell."]}, "run_times": {"relaxation_and_ground_state": ["The learned potential PET-MAD, first guess at the structure, which DFT may not use (16 atoms): 21 s on 4 vCPUs (Intel Xeon).", "r²SCAN single point (16 atoms, 48 k-points, spin-polarised): 24 s on 4 vCPUs (AMD EPYC).", "r²SCAN single point (16 atoms, 200 k-points): 13 s on 16 vCPUs (AMD EPYC).", "r²SCAN relaxation (16 atoms, 48 k-points, 5 steps): 12 s on 16 vCPUs (AMD EPYC).", "r²SCAN single point with band energies (16 atoms, 48 k-points, bands at 103 k-points): 15 s on 16 vCPUs (AMD EPYC).", "r²SCAN single point with band energies (16 atoms, 48 k-points, bands at 20 k-points): 14 s on 4 vCPUs (AMD EPYC).", "Together these used 15 vCPU-minutes."]}}